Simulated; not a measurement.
{"formula": "C10H18N2O3", "space_group": "P2_1", "property": "orbital make-up of the electronic states", "method": {"name": "r²SCAN+rVV10, with Löwdin's projections of the states", "program": "our DFT code", "known_error": "In our tests on 61 crystals, our DFT code and VASP agreed within 0.05 eV on a centre and 1 point on a share nine times in ten, but another choice of orbitals often changes a share by 10 to 60% of itself, and typically moves a centre by 0.1 eV, or by 0.3 for an early metal's d and 0.7 for a metal's p."}, "notes": ["Our DFT code projects the states on free atoms' orbitals, made orthogonal by Löwdin's method, and our own script averages over energy, so counts and shares are approximate.", "A shell's centre is the mean energy of the middle 80% of its filled states, over all its element's atoms, and its marks are the means around their 10% and 90% points. Its count includes its share of the bonds, so a formally empty shell has one too.", "What a shell has below the lowest energy that is counted, as in the 2s bands of N, O and F, is left out, so its count can be short.", "Energies are from the valence-band top, and states are counted down to −12 eV. A shell may have gaps between its marks, so its centre is a mean and needn't be a level. Weight in a distant band can pull a mark far out, and the centre too.", "The shares of the highest filled and the lowest empty state are means over any states that are degenerate with them. Those within 0.3 eV can differ, since a flatter band nearby can outweigh that state.", "The rest of the states lies in shells that aren't named, such as most elements' outer s, or in no orbital, as between the atoms.", "The remaining notes are on the crystal's structure and ground state.", "In a crystal of molecules, the gap in r²SCAN+rVV10 was typically 35 to 45% narrower than by G₀W₀ in our tests."], "values": {"filled_shells": {"C 2p": {"electrons_per_atom": 2.8, "centre_eV": -4.9, "lower_mark_eV": -8.3, "upper_mark_eV": -2.4}, "H 1s": {"electrons_per_atom": 0.7, "centre_eV": -4.9, "lower_mark_eV": -9.2, "upper_mark_eV": -2.7}, "O 2p": {"electrons_per_atom": 4.6, "centre_eV": -3.31, "lower_mark_eV": -8.1, "upper_mark_eV": -0.4}, "N 2p": {"electrons_per_atom": 3.4, "centre_eV": -4.43, "lower_mark_eV": -9.4, "upper_mark_eV": -0.2}}, "shares_within_0.3_eV_of_the_valence_band_top_percent": {"N 2p": 41, "O 2p": 31, "C 2p": 17, "H 1s": 5, "the rest": 5}, "shares_within_0.3_eV_of_the_conduction_band_bottom_percent": {"C 2p": 49, "O 2p": 19, "H 1s": 13, "N 2p": 11, "the rest": 9}, "shares_of_the_highest_filled_state_percent": {"N 2p": 46, "O 2p": 27, "C 2p": 17, "H 1s": 5, "the rest": 5}, "shares_of_the_lowest_empty_state_percent": {"C 2p": 48, "O 2p": 18, "H 1s": 12, "N 2p": 11, "the rest": 10}}, "structure": {"cell": {"a": 6.22, "b": 10.419, "c": 8.664, "beta": 107.39}, "sites": [["C", "2a", 0.0019, 0.001, 0.0075], ["C", "2a", 0.0141, 0.3962, 0.4865], ["C", "2a", 0.0349, 0, 0.1894], ["C", "2a", 0.168, 0.8937, 0.4297], ["C", "2a", 0.1698, 0.402, 0.0809], ["C", "2a", 0.2437, 0.0697, 0.2908], ["C", "2a", 0.3409, 0.7908, 0.4993], ["C", "2a", 0.4018, 0.1673, 0.8123], ["C", "2a", 0.4453, 0.0383, 0.2313], ["C", "2a", 0.4812, 0.1524, 0.9922], ["H", "2a", 0.0605, 0.9219, 0.6405], ["H", "2a", 0.0609, 0.5975, 0.0328], ["H", "2a", 0.1159, 0.5418, 0.7898], ["H", "2a", 0.1029, 0.3053, 0.049], ["H", "2a", 0.0911, 0.3013, 0.493], ["H", "2a", 0.1439, 0.4663, 0.5427], ["H", "2a", 0.2103, 0.4142, 0.2115], ["H", "2a", 0.2191, 0.1733, 0.2944], ["H", "2a", 0.2662, 0.6963, 0.4643], ["H", "2a", 0.2434, 0.2212, 0.7776], ["H", "2a", 0.2595, 0.8886, 0.9738], ["H", "2a", 0.325, 0.4103, 0.0476], ["H", "2a", 0.3948, 0.7978, 0.631], ["H", "2a", 0.3706, 0.0762, 0.7484], ["H", "2a", 0.4113, 0.5986, 0.7102], ["H", "2a", 0.4869, 0.8012, 0.4556], ["H", "2a", 0.4913, 0.9375, 0.2561], ["H", "2a", 0.5299, 0.2214, 0.7779], ["O", "2a", 0.076, 0.8743, 0.259], ["O", "2a", 0.2747, 0.0186, 0.4482], ["O", "2a", 0.3705, 0.7222, 0.9205], ["N", "2a", 0.209, 0.9827, 0.9621], ["N", "2a", 0.3854, 0.0585, 0.058]], "relaxed_in": "r²SCAN+rVV10", "starting_structure": "a measured one from the Crystallography Open Database"}, "ground_state": {"method": "r²SCAN+rVV10", "program": "our DFT code", "energy_above_hull_meV_per_atom": 174, "magnetic_order": "none"}, "notes_on_the_results": {"notes": ["The remaining notes are on the crystal's structure and ground state.", "Its volume ends 6% smaller than in the measured structure from which it began. The calculation leaves out thermal and zero-point expansion."]}, "run_times": {"this_property": ["Our DFT code, r²SCAN+rVV10 single point with density of states (66 atoms, 45 k-points, 420-point k-mesh for the density of states): 2.7 min on 16 vCPUs (AMD EPYC)."]}}